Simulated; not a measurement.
{"formula": "CaFeSi2O6", "space_group": "C2/c", "property": "a calculation that gave no result", "of": "the electronic and static permittivities, Born charges and optical vibrations at Γ", "method": {"name": "the dielectric response, starting from the crystal as relaxed in PBE+U (U = 3.5 eV on Fe)", "program": "our DFT code", "in_general": "Perturbation theory gives the electronic permittivity and, except in most magnets, the Born charges. Where it can't take the ground state's functional, another stands in. Harmonic vibrations give the ions' part. Against measurements, r²SCAN's electronic permittivity was typically 5% off (HSE06's 2%), at worst 31% high or 66% low, and the top frequency 3%. Across 120 crystals, r²SCAN's static permittivity was typically 4% off below 20, and 21% above. Our DFT code gives the electrons' response and force constants. A repeat uses VASP. Our own scripts take slopes where runs give only forces or Berry phases, impose symmetry and sum rules, find the modes, and apply Gonze and Lee's formulas."}, "notes": ["Its times may leave out other runs that it had begun."], "structure": {"cell": {"a": 9.979, "b": 9.156, "c": 5.333, "beta": 105.34}, "sites": [["Ca", "4e", 0, 0.2027, 0.25], ["Fe", "4e", 0, 0.5931, 0.25], ["Si", "8f", 0.2119, 0.0919, 0.7632], ["O", "8f", 0.1196, 0.4086, 0.1545], ["O", "8f", 0.1352, 0.2446, 0.6744], ["O", "8f", 0.1505, 0.0171, -0.0007]], "relaxed_in": "PBE+U (U = 3.5 eV on Fe)", "starting_structure": "a measured one from the Crystallography Open Database"}, "notes_on_the_results": {"notes": ["The electrons, or their response, did not reach self-consistency."]}, "run_times": {"this_calculation": ["Our DFT code, PBE+U DFPT Γ-point phonons, permittivity and Born charges with their ground state, with its SCF unconverged, 2 runs (40 atoms, 20 k-points, spin-polarised): 12 to 47 min each on 16 vCPUs (AMD EPYC)."]}}